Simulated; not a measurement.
{"formula": "Cu2CoSnSe4", "space_group": "I-42m", "property": "magnetic ground state among collinear orders", "method": {"name": "r²SCAN", "program": "dft", "known_error": "On insulators without a U in our tests, it told rightly whether a magnet has a net moment or is an antiferromagnet in 124 of 135, missed measured ordered moments by 0.4 μB on average, and gave an order to 9 of 22 that really have none."}, "notes": ["The moments are spins alone, and a site's is that within a sphere whose radius is about 0.4 of its atom's shortest bond.", "The values with spin–orbit coupling rest on a further run, with no atom moved and the spins started along c. All the others leave it out."], "caution": "Some of these results are doubtful; see the notes after them.", "values": {"magnetic_order": "antiferromagnetic", "kind_of_order_is_decided_in_this_method": true, "net_moment_μB_per_formula_unit": 0.0, "site_moments_μB": {"Co": [2.27, -2.27], "Se": [0.04, -0.04]}, "with_spin_orbit": {"sizes_of_spin_moments_μB": {"Co": 2.27}}, "without_it_on_the_same_k_points": {"sizes_of_spin_moments_μB": {"Co": 2.27}}, "list_of_orders": [{"order": "the ground state's order (spins opposed in half of the Co–Co pairs at 5.67 Å and half at 6.92 Å)", "energy_meV_per_magnetic_atom": -34}, {"order": "spins opposed in none of the Co–Co pairs at 5.67 Å and all at 6.92 Å", "energy_meV_per_magnetic_atom": -26}, {"order": "spins opposed in all of the Co–Co pairs at 5.67 Å and half at 6.92 Å", "energy_meV_per_magnetic_atom": -19.6}, {"order": "parallel spins", "energy_meV_per_magnetic_atom": 0}]}, "structure": {"cell": {"a": 5.666, "c": 11.282}, "sites": [["Cu", "4d", 0, 0.5, 0.25], ["Co", "2a", 0, 0, 0], ["Sn", "2b", 0, 0, 0.5], ["Se", "8i", 0.2359, 0.2359, 0.1328]], "relaxed_in": "r²SCAN", "starting_structure": "a measured one from the Crystallography Open Database"}, "ground_state": {"method": "r²SCAN", "program": "dft", "energy_above_hull_meV_per_atom": 0}, "notes_on_the_results": {"notes": ["By their coarse meshes of k-points, the list's energies can be several meV off.", "Spins are opposed in half of the Co–Co pairs at 5.67 Å and in half at 6.92 Å. The spins form alternating (101) layers, 5.1 Å apart.", "This is the lowest state found from five collinear starts. The list's distances and energies, per Co, are from rougher runs with fewer k-points, on the structure relaxed from parallel spins. With the full k-points, and relaxed only where that promised a gain, this state lies 34 meV per Co below parallel spins. The list leaves out the state without moments, which lies at +1420. In the list, the state at 0 is a metal.", "Without a U, the gap in r²SCAN of a compound with moments on an open d shell can be several times too narrow."]}}